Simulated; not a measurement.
{"formula": "BaAu2GeSe2S2", "space_group": "C2", "property": "electric field gradients and quadrupole couplings", "method": {"name": "r²SCAN+rVV10", "program": "dft", "known_error": "These runs use's own PAW data, which differ from the ground state's."}, "notes": ["The gradients are for atoms at rest. Vzz is the tensor's principal value of largest size. A coupling is the size of eQVzz/h, for the isotope's tabulated quadrupole moment Q (Stone, IAEA, INDC(NDS)-0833, 2021). A site's number counts its element's sites in the structure's order.", "Spin–orbit coupling is left out, which can move the gradients at and beside Au. In our tests it moved some heavy elements' by next to nothing, and Bi's in Bi₂Se₃ by over half."], "caution": "Some of these results are doubtful; see the notes after them.", "values": {"sites": {"Ba": {"Vzz_1e21_V_per_m2": -7.06, "asymmetry": 0.74, "isotope": "137Ba", "quadrupole_coupling_size_MHz": 40.3, "highest_NQR_line_MHz": 21.9}, "Au1": {"Vzz_1e21_V_per_m2": -43.0, "asymmetry": 0.04, "Vzz_axis": "towards a neighbouring S", "isotope": "197Au", "quadrupole_coupling_size_MHz": 569, "highest_NQR_line_MHz": 285}, "Au2": {"Vzz_1e21_V_per_m2": -41.7, "asymmetry": 0.08, "Vzz_axis": "towards a neighbouring Se", "isotope": "197Au", "quadrupole_coupling_size_MHz": 551, "highest_NQR_line_MHz": 276}, "Ge": {"Vzz_1e21_V_per_m2": -1.26, "asymmetry": 0.61, "isotope": "73Ge", "quadrupole_coupling_size_MHz": 5.99, "highest_NQR_line_MHz": 0.968}, "Se": {"Vzz_1e21_V_per_m2": -29.2, "asymmetry": 0.81}, "S": {"Vzz_1e21_V_per_m2": -12.5, "asymmetry": 0.94, "isotope": "33S", "quadrupole_coupling_size_MHz": 21.0, "highest_NQR_line_MHz": 11.9}}}, "structure": {"cell": {"a": 10.112, "b": 8.171, "c": 6.518, "beta": 129.05}, "sites": [["Ba", "2a", 0, 0, 0], ["Au", "2b", 0, 0.325, 0.5], ["Au", "2b", 0, 0.6818, 0.5], ["Ge", "2a", 0, 0.4899, 0], ["Se", "4c", 0.1812, 0.6623, 0.3743], ["S", "4c", 0.164, 0.3319, 0.96]], "relaxed_in": "r²SCAN+rVV10", "starting_structure": "a calculated one from the Open Quantum Materials Database"}, "ground_state": {"method": "r²SCAN+rVV10", "program": "dft", "energy_above_hull_meV_per_atom": 30, "magnetic_order": "none"}, "notes_on_the_results": {"notes": ["By Löwdin's projections in the DFT code, Au1's d orbitals hold 9.69 electrons, and dxy + dx²−y² − (dxz + dyz)/2 − dz² is +0.20, with z along the axis of Vzz; Au2's d orbitals hold 9.72 electrons, and dxy + dx²−y² − (dxz + dyz)/2 − dz² is +0.18, with z along the axis of Vzz. These counts move charge from anions to cations, so they compare only between sites with like neighbours, and to about 0.03 electron. A positive imbalance makes Vzz more positive, but uneven p orbitals, which aren't counted, often outweigh it.", "The gradient at Au1 and Au2 is less sure than the known error says. Those of linear gold(I) were 11 to 38% too small, and those of square-planar gold(III) up to 1.9 mm/s off, most of all where the measured one is near zero.", "Where the asymmetry is near 1, Vzz's sign and axis say little.", "The remaining notes are on the crystal's structure and ground state.", "At its size, the gap in r²SCAN+rVV10 is typically 20 to 40% too narrow, by our tests, and can be under half the real one."]}, "run_times": {"this_property": ["r²SCAN+rVV10 single point with electric field gradients (8 atoms, 192 k-points): 15 s on 4 vCPUs (Intel Xeon).", "r²SCAN+rVV10 single point (8 atoms, 192 k-points): 39 s on 4 vCPUs (AMD EPYC).", "Together these used 3.6 vCPU-minutes."]}}